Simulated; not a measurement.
{"formula": "C12H10MgO5S", "space_group": "C2/c", "property": "band gap", "method": {"name": "HSE06, without phonons or spin–orbit coupling, but for the values that name the coupling", "program": "dft"}, "notes": ["HSE06's band edges were sought on its k-mesh, at points where the ground state's bands lie at or near their edges, and where its own levels pointed to a narrower gap. So a place that symmetry doesn't fix is usually taken from those bands, and is only rough.", "Coordinates of k are in the reciprocal axes of the conventional cell."], "structure": {"cell": {"a": 12.557, "b": 18.567, "c": 5.943, "beta": 113.77}, "sites": [["Mg", "4e", 0, 0.0246, 0.25], ["H", "8f", 0.0173, 0.1642, 0.1398], ["H", "8f", 0.0685, 0.3651, 0.4327], ["H", "8f", 0.1364, 0.1075, 0.7157], ["H", "8f", 0.1946, 0.3123, 0.1996], ["H", "8f", 0.2361, 0.4464, 0.5176], ["C", "8f", 0.1206, 0.335, 0.8118], ["C", "8f", 0.1325, 0.3721, 0.6192], ["C", "8f", 0.1893, 0.0739, 0.0919], ["C", "8f", 0.2024, 0.1124, 0.9011], ["C", "8f", 0.2033, 0.3427, 0.0522], ["C", "8f", 0.2264, 0.4174, 0.6665], ["O", "4e", 0, 0.1319, 0.25], ["O", "8f", 0.0213, 0.2396, 0.9747], ["O", "8f", 0.0985, 0.0308, 0.0469], ["S", "4e", 0, 0.721, 0.25]], "relaxed_in": "r²SCAN+rVV10", "starting_structure": "a measured one from the Crystallography Open Database"}, "values": {"band_gap_eV": 4.18, "gap_type": "indirect", "valence_top_at": "zone-boundary point k = (0, 1, 0)", "conduction_bottom_at": "near k = (0.23, 0.06, −0.37)", "least_direct_gap_eV": 4.28, "least_direct_gap_at": "near k = (0.22, 0.43, −0.33)", "band_gap_with_spin_orbit_eV": 4.18}, "ground_state": {"method": "r²SCAN+rVV10", "program": "dft", "energy_above_hull_meV_per_atom": 212, "band_gap_eV": 3.45, "magnetic_order": "none"}, "notes_on_the_results": {"notes": ["Spin–orbit coupling doesn't change the gap in r²SCAN on this structure, and so is taken not to change HSE06's."], "on_the_method": {"known_error": "In our tests on crystals other than halides to which it gave 4 to 6 eV, HSE06 missed 14 measured band gaps by 0.4 eV on average, nearly always too narrow, and 28 edges of absorption by as much, either way."}}, "run_times": {"this_property": ["HSE06 single point with band energies (58 atoms, 10 k-points, bands at 9 k-points): 56 s on 16 vCPUs (AMD EPYC).", "r²SCAN single point, 2 runs (58 atoms): 7 s (16 k-points) and 17 s (72 k-points) on 16 vCPUs (AMD EPYC).", "r²SCAN single point with band energies, 3 runs (58 atoms, 16 k-points): from 14 s (bands at 25 k-points) to 50 s (bands at 64 k-points) on 16 vCPUs, summing to 91 s.", "r²SCAN+SOC single point with band energies (58 atoms, 16 k-points, with a search for the band edges over many further k-points): 43 s on 16 vCPUs (AMD EPYC).", "Together these used 57 vCPU-minutes.", "Of these, the runs added for a study of the band edges with spin–orbit coupling (methods run: r²SCAN, r²SCAN+SOC) used 42 vCPU-minutes.", "A calculation may also rest on runs that weren't added for it."]}}